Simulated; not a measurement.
{"formula": "CrIrBr6", "space_group": "C2", "property": "orbital make-up of the electronic states", "method": {"name": "r²SCAN+U+rVV10 (U = 1 eV on Cr), with Löwdin's projections of the states", "program": "our DFT code", "known_error": "In our tests on eleven compounds of Cr to Ni, VASP's U, which acts on other orbitals than our DFT code's, gave the d states 1 to 9 points more of the valence edge, in one made the lowest empty state another band's, and moved the d states' centre up by up to 0.4 eV and the anion's p down by up to 0.6 in the five where those were compared, while another choice of orbitals often changes a share by 10 to 60% of itself."}, "notes": ["Our DFT code projects the states on free atoms' orbitals, made orthogonal by Löwdin's method, and our own script averages over energy, so counts and shares are approximate.", "A shell's centre is the mean energy of the middle 80% of its filled states, over all its element's atoms, and its marks are the means around their 10% and 90% points. Its count includes its share of the bonds, so a formally empty shell has one too.", "Energies are from the valence-band top, and states are counted down to −12 eV, or −17 for Cr 3d and Br 4p. A shell may have gaps between its marks, so its centre is a mean and needn't be a level. Weight in a distant band can pull a mark far out, and the centre too.", "The U lowers the filled states of the shell that it acts on and raises the empty ones, so these figures depend on its size.", "The shares of the highest filled and the lowest empty state are means over any states that are degenerate with them. Those within 0.3 eV can differ, since a flatter band nearby can outweigh that state.", "The rest of the states lies in shells that aren't named, such as most elements' outer s, or in no orbital, as between the atoms. Most metals' empty p shells aren't projected on, so their neighbours' counts and shares take in part of that weight.", "These states are calculated without spin–orbit coupling, which would split Br 4p and Ir 5d.", "The remaining notes are on the crystal's structure and ground state.", "In our tests on five chlorides and bromides, the gap in r²SCAN with a U was up to 1.5 eV too narrow.", "r²SCAN+U+rVV10 can choose the wrong magnetic order, or give one to a crystal that really has none."], "caution": "The crystal's structure or ground state is in some doubt; see the notes after the results.", "structure": {"cell": {"a": 6.315, "b": 10.933, "c": 6.427, "beta": 108.22}, "sites": [["Cr", "2a", 0, 0, 0], ["Ir", "2a", 0, 0.6668, 0], ["Br", "4c", 0.2245, 0.8321, 0.2354], ["Br", "4c", 0.2496, 0.6594, 0.767], ["Br", "4c", 0.2534, 0.0085, 0.7669]], "relaxed_in": "r²SCAN+U+rVV10 (U = 1 eV on Cr)", "starting_structure": "a calculated one from the Open Quantum Materials Database"}, "values": {"filled_shells": {"Cr 3d": {"electrons_per_atom": 4.6, "centre_eV": -2.95, "lower_mark_eV": -5.2, "upper_mark_eV": -1.5}, "Ir 5d": {"electrons_per_atom": 7.6, "centre_eV": -2.27, "lower_mark_eV": -4.9, "upper_mark_eV": -0.2}, "Br 4p": {"electrons_per_atom": 5.3, "centre_eV": -3.02, "lower_mark_eV": -5.0, "upper_mark_eV": -1.0}}, "shares_within_0.3_eV_of_the_valence_band_top_percent": {"Ir 5d": 50, "Br 4p": 47, "Cr 3d": 2, "the rest": 1}, "shares_within_0.3_eV_of_the_conduction_band_bottom_percent": {"Cr 3d": 54, "Br 4p": 39, "Ir 5d": 3, "the rest": 4}, "shares_of_the_highest_filled_state_percent": {"Br 4p": 51, "Ir 5d": 46, "Cr 3d": 2, "the rest": 1}, "shares_of_the_lowest_empty_state_percent": {"Cr 3d": 59, "Br 4p": 34, "Ir 5d": 2, "the rest": 5}, "other_spins_edge_below_the_valence_band_top_eV": 0.03, "other_spins_edge_above_the_conduction_band_bottom_eV": 0.77, "top_and_bottom_have_opposite_spins": false}, "ground_state": {"method": "r²SCAN+U+rVV10", "program": "our DFT code", "energy_above_hull_meV_per_atom": 7, "magnetic_order": "ferromagnetic", "kind_of_order_is_decided_in_this_method": false}, "notes_on_the_results": {"notes": ["The remaining notes are on the crystal's structure and ground state.", "The magnetic order is undecided, since the lowest states are too close to rank with confidence.", "The gap depends on the order: in r²SCAN+U+rVV10 and on the same k-points, another state, with opposed spins and no net moment, has a gap that is 0.14 eV wider."]}, "run_times": {"this_property": ["Our DFT code, r²SCAN+U+rVV10 single point with density of states (8 atoms, 100 k-points, 1,089-point k-mesh for the density of states, spin-polarised): 2.2 min on 16 vCPUs (Intel Xeon)."]}}